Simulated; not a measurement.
{"formula": "Zr2Ti3Ge4", "space_group": "P2_1/c", "property": "relaxed structure and formation energy", "method": {"name": "r²SCAN", "program": "dft", "known_error": "On alloys and other crystals with few anions or none in our tests, it missed measured formation enthalpies by 0.05 eV per atom and volumes by 1.5% on average. Its competing phases and elements may have used any of our builds. Put on one zero, their energies agreed within 0.13 meV per atom in nine of ten, but about one magnetic run in fifty ended in another state."}, "notes": ["A learned potential took the relaxation's first steps, and DFT finished it. No distortion of lower symmetry was looked for, except any that an order of spins or orbitals brings, so the crystal may be unstable against one.", "The hull is built from a list of measured and predicted phases of these elements, in the same method. Most of those were relaxed by a learned potential and then loosely by DFT, which in a few left the potential's cell as it was.", "In our tests the cohesive energies of 22 transition metals missed by 0.4 eV per atom on average, and a compound carries its elements' errors in proportion.", "The states at the Fermi level are averaged over about 0.1 eV.", "A label such as Ti1 counts that element's sites, in the structure's order.", "The formation energy is relative to ω-Zr (lower in r²SCAN than its usual form), ω-Ti (lower in r²SCAN than its usual form) and diamond Ge.", "Our list of phases has no other structure of this formula, so none was compared."], "values": {"formation_energy_eV_per_atom": -0.892, "energy_above_hull_meV_per_atom": 0, "cohesive_energy_eV_per_atom": 5.44, "band_gap_eV": 0.0, "states_at_fermi_level_per_eV_per_atom": 0.61, "unenhanced_sommerfeld_coefficient_mJ_per_K2_per_mol_of_atoms": 1.44, "density_g_per_cm3": 6.67, "volume_Å3_per_atom": 17.06, "magnetic_order": "none", "dimensions_of_bonding": 3, "is_polar": false, "nearest_neighbours_Å": {"Ti–Ge": 2.54, "Zr–Ge": 2.75}, "neighbours": {"Zr": "7 Ge at 2.75 to 2.97 Å, 4 Ti at 3.23 to 3.32 Å and 3 Zr (1 at 3.44 and 2 at 3.56 Å)", "Ti1": "6 Ge (2 at 2.65, 2 at 2.71 and 2 at 2.75 Å), 4 Ti (2 at 3.02 and 2 at 3.03 Å) and 4 Zr (2 at 3.25 and 2 at 3.26 Å)", "Ti2": "6 Ge at 2.54 to 2.70 Å, 2 Ti at 3.02 and 3.03 Å and 2 Zr at 3.23 and 3.32 Å", "Ge1": "5 Ti at 2.54 to 2.71 Å, 1 Ge at 2.57 Å and 3 Zr (1 at 2.76, 1 at 2.86 and 1 at 2.97 Å)", "Ge2": "4 Ti at 2.54 to 2.75 Å, 1 Ge at 2.70 Å and 4 Zr at 2.75 to 2.95 Å"}, "lowest_mixture_of_other_formulas": [{"formula": "Ti5Ge4", "space_group": "Pnma", "share_of_atoms": 0.6, "formation_energy_eV_per_atom": -0.737, "structure_is_from": "the Materials Project"}, {"formula": "Zr5Ge4", "space_group": "P4_12_12", "share_of_atoms": 0.4, "formation_energy_eV_per_atom": -0.921, "structure_is_from": "the Materials Project"}], "energy_above_that_mixture_meV_per_atom": -81}, "structure": {"cell": {"a": 6.944, "b": 6.932, "c": 6.779, "beta": 109.82}, "sites": [["Zr", "4e", 0.3108, 0.1724, 0.4412], ["Ti", "2a", 0, 0, 0], ["Ti", "4e", 0.2494, 0.6729, 0.2548], ["Ge", "4e", 0.0067, 0.1319, 0.6358], ["Ge", "4e", 0.4189, 0.5386, 0.6505]], "relaxed_in": "r²SCAN", "before_relaxation": {"source": "a calculated one from the Alexandria database", "space_group": "P2_1/c", "cell": {"a": 6.974, "b": 6.96, "c": 6.809, "beta": 109.84}, "sites": [["Zr", "4e", 0.3111, 0.172, 0.4418], ["Ti", "2a", 0, 0, 0], ["Ti", "4e", 0.2494, 0.6723, 0.2548], ["Ge", "4e", 0.0073, 0.1328, 0.6364], ["Ge", "4e", 0.4182, 0.5385, 0.6504]]}}, "notes_on_the_results": {"notes": ["The relaxed crystal is itself among the listed phases, one from Alexandria.", "No lower state came from starting with parallel or opposed spins."]}, "run_times": {"relaxation_and_ground_state": ["The learned potential PET-MAD, first guess at the structure, which DFT may not use (18 atoms): 9 s on 4 vCPUs (AMD EPYC).", "r²SCAN single point, 3 runs (18 atoms): from 39 s (36 k-points, spin-polarised) to 2.5 min (280 k-points) on 4 vCPUs, summing to 3.8 min.", "r²SCAN single point, 10 runs (light settings): from 9 s (18 atoms, 120 k-points) to 41 s (36 atoms, 60 k-points, spin-polarised) on 16 vCPUs (AMD EPYC), summing to 3.4 min.", "r²SCAN relaxation (18 atoms, 150 k-points, 5 steps): 45 s on 4 vCPUs (AMD EPYC 9R45).", "r²SCAN single point with band energies (18 atoms, 150 k-points, bands at 224 k-points): 3 s on one H100 GPU.", "Together these used 73 vCPU-minutes and 3 s of an H100."]}}